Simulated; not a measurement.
{"formula": "AlP2O6F", "space_group": "C2/c", "property": "orbital make-up of the electronic states", "method": {"name": "r²SCAN, with Löwdin's projections of the states", "program": "our DFT code", "known_error": "In our tests on 61 crystals, our DFT code and VASP agreed within 0.05 eV on a centre and 1 point on a share nine times in ten, but another choice of orbitals often changes a share by 10 to 60% of itself, and typically moves a centre by 0.1 eV, or by 0.3 for an early metal's d and 0.7 for a metal's p."}, "notes": ["Our DFT code projects the states on free atoms' orbitals, made orthogonal by Löwdin's method, and our own script averages over energy, so counts and shares are approximate.", "A shell's centre is the mean energy of the middle 80% of its filled states, over all its element's atoms, and its marks are the means around their 10% and 90% points. Its count includes its share of the bonds, so a formally empty shell has one too.", "What a shell has below the lowest energy that is counted, as in the 2s bands of N, O and F, is left out, so its count can be short.", "Energies are from the valence-band top, and states are counted down to −12 eV. A shell may have gaps between its marks, so its centre is a mean and needn't be a level. Weight in a distant band can pull a mark far out, and the centre too.", "The shares of the highest filled and the lowest empty state are means over any states that are degenerate with them. Those within 0.3 eV can differ, since a flatter band nearby can outweigh that state.", "The remaining notes are on the crystal's structure and ground state.", "The gap in r²SCAN is typically 20 to 30% too narrow, by our tests."], "caution": "Some of these results are doubtful; see the notes after them.", "values": {"filled_shells": {"Al 3p": {"electrons_per_atom": 0.7, "centre_eV": -5.01, "lower_mark_eV": -7.4, "upper_mark_eV": -2.2}, "P 3p": {"electrons_per_atom": 1.1, "centre_eV": -6.08, "lower_mark_eV": -9.9, "upper_mark_eV": -2.2}, "O 2p": {"electrons_per_atom": 5.0, "centre_eV": -3.37, "lower_mark_eV": -8.0, "upper_mark_eV": -0.7}, "F 2p": {"electrons_per_atom": 5.7, "centre_eV": -1.44, "lower_mark_eV": -3.3, "upper_mark_eV": -0.5}}, "shares_within_0.3_eV_of_the_valence_band_top_percent": {"O 2p": 87, "F 2p": 11, "P 3p": 1, "the rest": 1}, "shares_within_0.3_eV_of_the_conduction_band_bottom_percent": {"O 2p": 5, "Al 3p": 4, "P 3p": 1, "the rest": 90}, "shares_of_the_highest_filled_state_percent": {"O 2p": 98, "F 2p": 1, "the rest": 1}, "shares_of_the_lowest_empty_state_percent": {"O 2p": 4, "the rest": 96}}, "structure": {"cell": {"a": 10.874, "b": 11.795, "c": 4.139, "beta": 111.33}, "sites": [["Al", "4e", 0, 0.231, 0.25], ["P", "8f", 0.237, 0.4183, 0.5657], ["O", "8f", 0.1257, 0.1187, 0.366], ["O", "8f", 0.1282, 0.3412, 0.3722], ["O", "8f", 0.2168, 0.4562, 0.9073], ["F", "4e", 0, 0.7678, 0.25]], "relaxed_in": "r²SCAN", "starting_structure": "a calculated one from the Alexandria database"}, "ground_state": {"method": "r²SCAN", "program": "our DFT code", "energy_above_hull_meV_per_atom": 89, "magnetic_order": "none"}, "notes_on_the_results": {"notes": ["The rest of the states lies in shells that aren't named, such as most elements' outer s, or in no orbital, as between the atoms. At the conduction-band bottom it is so large that the named shells are a poor description."]}, "run_times": {"this_property": ["Our DFT code, r²SCAN single point with density of states (20 atoms, 112 k-points, 960-point k-mesh for the density of states): 31 s on 16 vCPUs (AMD EPYC)."]}}